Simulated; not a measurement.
{"formula": "Ga2Te2S", "space_group": "Cc", "property": "refractive index and optical absorption", "method": {"name": "r²SCAN+rVV10 by independent particles, moved to HSE06's gap, without excitons, local fields, phonons or spin–orbit coupling", "program": "dft", "known_error": "In our tests on 54 crystals with direct gaps over 1.2 eV, it missed the refractive index measured below the gap by 3% on average, while Abbe numbers were about a quarter too high, and absorption near the edge was often only half the measured."}, "notes": ["If p, d or f levels of Te form a band edge, spin–orbit coupling mixes them, which can brighten a weak or forbidden transition, though not one that parity forbids, and can shrink the spread between polarisations.", "The onsets share the error of HSE06's gap. In our tests on 150 semiconductors to which it gave 1 to 4 eV, HSE06 missed the measured gap by 0.3 eV on average, and was up to about 1 eV too narrow in ionic ones.", "The remaining notes are on the crystal's structure and ground state.", "The gap in r²SCAN+rVV10 is typically 20 to 30% too narrow, by our tests.", "With spin–orbit coupling a gap in r²SCAN+rVV10 is usually too narrow, so it needn't be nearer the real one than the gap without."], "caution": "Some of these results are doubtful; see the notes after them.", "values": {"refractive_index_at_long_wavelengths": 2.77, "electronic_permittivity": 7.65, "refractive_index_at_589_nm": 3.07, "refractive_index_at_589_nm_by_polarisation": {"nearly perpendicular to the bc plane": 3.0, "along b": 3.08, "at 3° from c": 3.14}, "birefringence_at_long_wavelengths": 0.078, "birefringence_at_589_nm": 0.141, "abbe_number": null, "onset_of_direct_absorption_at_1_per_μm_eV": 2.55, "onset_above_band_gap_eV": 0.3, "onset_of_direct_absorption_at_10_per_μm_eV": 2.92, "direct_absorption_at_589_nm_per_μm": 0, "efficiency_of_an_ideal_solar_cell_0.5_μm_thick_by_direct_absorption_percent": 11.3}, "structure": {"cell": {"a": 12.125, "b": 6.953, "c": 7.892, "beta": 120.95}, "sites": [["Ga", "4a", 0, 0.0535, 0], ["Ga", "4a", 0.151, 0.3874, 0.4987], ["Te", "4a", 0.0086, 0.4153, 0.1098], ["Te", "4a", 0.3525, 0.3875, 0.1133], ["S", "4a", 0.1899, 0.0906, 0.6217]], "relaxed_in": "r²SCAN+rVV10", "starting_structure": "a calculated one from the Open Quantum Materials Database"}, "ground_state": {"method": "r²SCAN+rVV10", "program": "dft", "energy_above_hull_meV_per_atom": 33, "magnetic_order": "none"}, "notes_on_the_results": {"notes": ["Every transition is moved up by 0.48 eV, which makes the least direct gap 2.25 eV, as in HSE06. That is also its band gap.", "The transition across r²SCAN+rVV10's least direct gap, at Γ, is weak: its Kane energy 2|p|²/m is 0.30 eV, as a mean over polarisations. The first transition at that point whose mean Kane energy is 1 eV or more lies 0.28 eV higher.", "Some polarisation reaches 1 per μm at 2.51 eV, and at 2.79 eV all of them do, a spread of 0.28 eV. The first polarisation lies at 19° from c and the last at 48° from a, 88° apart.", "Up to 9 eV, the mean ε₂, smoothed by 0.1 eV, has a peak of 12 at 4.3 eV.", "The mean index rises by 0.3707 from 656 to 486 nm, for an Abbe number of 5.6, which doesn't count, since the crystal absorbs at or near those wavelengths.", "Sunlight (AM1.5G) offers 9.8 mA/cm² above the band gap of 2.25 eV, of which a film 500 nm thick on a mirror, with no reflection at its front, absorbs 6.3. With only the radiative loss of a perfect absorber with that gap, a film's efficiency would be 11.3%.", "Spin–orbit coupling, which is left out, narrows the least direct gap by 0.21 eV, and may move the onsets by as much. The absorption at 589 nm could then be much stronger."]}, "run_times": {"this_property": ["HSE06 single point with band energies (10 atoms, 36 k-points, bands at 4 k-points): 23 s on 16 vCPUs (AMD EPYC).", "r²SCAN+rVV10 single point with independent-particle optics (10 atoms, 60 k-points, 115 bands, k·p interpolation between the k-points): 86 s on 4 vCPUs (AMD EPYC).", "r²SCAN+rVV10 single point with independent-particle optics (10 atoms, 60 k-points, 1 k-point for the optics, 19 empty bands): 60 s on 4 vCPUs (AMD EPYC).", "Together these used 16 vCPU-minutes."]}}